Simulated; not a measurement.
{"formula": "V3Rh3Pd2", "space_group": "Pmmm", "property": "relaxed structure and formation energy", "method": {"name": "r²SCAN", "program": "dft", "known_error": "On magnetic metals in our tests, it missed measured formation enthalpies by 0.08 eV per atom and volumes by 2% on average. Its competing phases and elements may have used any of our builds. Put on one zero, their energies agreed within 0.13 meV per atom in nine of ten, but about one magnetic run in fifty ended in another state."}, "notes": ["A learned potential took the relaxation's first steps, and DFT finished it. No distortion of lower symmetry was looked for, except any that an order of spins or orbitals brings, so the crystal may be unstable against one.", "The hull is built from a list of measured and predicted phases of these elements, in the same method. Most of those were relaxed by a learned potential and then loosely by DFT, which in a few left the potential's cell as it was.", "In our tests the cohesive energies of 22 transition metals missed by 0.4 eV per atom on average, and a compound carries its elements' errors in proportion.", "The states at the Fermi level are averaged over about 0.1 eV.", "A label such as V1 counts that element's sites, in the structure's order.", "The formation energy is relative to bcc V, fcc Rh and fcc Pd (ferromagnetic in r²SCAN, unlike the real metal; the moments lower that metal by about 10 meV per Pd atom).", "Our list of phases has no other structure of this formula, so none was compared.", "r²SCAN can give a metal moments that are too large, or that the real one lacks, and can choose the wrong order.", "r²SCAN's large moments on V made several metals' volumes over 5% too large in our tests."], "caution": "Some of these results are doubtful; see the notes after them.", "structure": {"cell": {"a": 3.802, "b": 3.851, "c": 7.598}, "sites": [["V", "1a", 0, 0, 0], ["V", "2r", 0, 0.5, 0.2615], ["Rh", "1c", 0, 0, 0.5], ["Rh", "1f", 0.5, 0.5, 0], ["Rh", "1h", 0.5, 0.5, 0.5], ["Pd", "2s", 0.5, 0, 0.2485]], "relaxed_in": "r²SCAN", "before_relaxation": {"source": "a calculated one from the Alexandria database", "space_group": "Pmmm", "cell": {"a": 3.841, "b": 3.856, "c": 7.575}, "sites": [["V", "1a", 0, 0, 0], ["V", "2r", 0, 0.5, 0.2534], ["Rh", "1c", 0, 0, 0.5], ["Rh", "1f", 0.5, 0.5, 0], ["Rh", "1h", 0.5, 0.5, 0.5], ["Pd", "2s", 0.5, 0, 0.2481]]}}, "values": {"formation_energy_eV_per_atom": -0.315, "energy_above_hull_meV_per_atom": 75, "cohesive_energy_eV_per_atom": 5.13, "band_gap_eV": 0.0, "states_at_fermi_level_per_eV_per_atom": 0.78, "unenhanced_sommerfeld_coefficient_mJ_per_K2_per_mol_of_atoms": 1.84, "density_g_per_cm3": 10.07, "volume_Å3_per_atom": 13.91, "magnetic_order": "antiferromagnetic", "kind_of_order_is_decided_in_this_method": true, "net_moment_μB_per_formula_unit": 0.0, "dimensions_of_bonding": 3, "is_polar": false, "nearest_neighbours_Å": {"V–Rh": 2.63, "V–Pd": 2.68, "Rh–Pd": 2.7}, "neighbours": {"V1": "4 Pd at 2.68 Å, 4 Rh at 2.71 Å and 4 V at 2.77 Å [cuboctahedron]", "V2": "6 Rh (2 at 2.63, 2 at 2.64 and 2 at 2.75 Å), 4 Pd at 2.71 Å and 2 V at 2.77 Å [cuboctahedron]", "Rh1": "4 V at 2.64 Å, 4 Pd at 2.70 Å and 4 Rh at 2.71 Å [cuboctahedron]", "Rh2": "4 Pd at 2.70 Å and 8 V (4 at 2.71 and 4 at 2.75 Å) [cuboctahedron]", "Rh3": "4 V at 2.63 Å, 4 Rh at 2.71 Å and 4 Pd at 2.71 Å [cuboctahedron]", "Pd": "6 V (2 at 2.68 and 4 at 2.71 Å) and 6 Rh (4 at 2.70 and 2 at 2.71 Å) [cuboctahedron]"}, "shortest_distances_of_other_pairs_Å": {"Pd–Pd": 3.78}, "lowest_mixture_of_other_formulas": [{"formula": "VPd2", "space_group": "Immm", "share_of_atoms": 0.375, "formation_energy_eV_per_atom": -0.314, "structure_is_from": "the Materials Project"}, {"formula": "VRh", "space_group": "Cmmm", "share_of_atoms": 0.375, "formation_energy_eV_per_atom": -0.442, "structure_is_from": "the Materials Project"}, {"formula": "VRh3", "space_group": "P6_3/mmc", "share_of_atoms": 0.25, "formation_energy_eV_per_atom": -0.424, "structure_is_from": "the Materials Project"}], "energy_above_that_mixture_meV_per_atom": 75}, "notes_on_the_results": {"notes": ["The VRh₃ in the mixture lies 9 meV per atom below a measured form, which is in space group Pm-3m (COD 1523066).", "In its magnetic order, a distortion strains the crystal by up to 0.2%, which is averaged out in the structure that is given."]}, "run_times": {"relaxation_and_ground_state": ["The learned potential PET-OMat, first guess at the structure, which DFT may not use (8 atoms): 6 s on 4 vCPUs (AMD EPYC).", "r²SCAN single point (8 atoms, 72 k-points, spin-polarised): 2.6 min on 4 vCPUs (Intel Xeon).", "r²SCAN single point (16 atoms, 200 k-points, spin-polarised, light settings): 3.4 min on 16 vCPUs (Intel Xeon).", "r²SCAN relaxation, 3 runs (spin-polarised): from 28 s (8 atoms, 392 k-points, 6 steps) to 47 s (16 atoms, 200 k-points, 5 steps) on 16 vCPUs (Intel Xeon), summing to 2.0 min.", "r²SCAN single point, 8 runs (8 atoms, light settings): from 11 s (384 k-points) to 62 s (384 k-points, spin-polarised) on 4 vCPUs (Intel Xeon), summing to 3.9 min.", "r²SCAN single point, 16 runs (spin-polarised): from 12 s to 63 s (both of those: 16 atoms, 192 k-points, light settings) on 16 vCPUs (Intel Xeon), summing to 7.7 min.", "r²SCAN single point with band energies (16 atoms, 400 k-points, bands at 242 k-points, spin-polarised): 2.2 min on 16 vCPUs (Intel Xeon).", "Together these used 4.5 vCPU-hours."]}}